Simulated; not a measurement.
{"formula": "Ba2GaGe3", "space_group": "Fmmm", "property": "electric field gradients and quadrupole couplings", "method": {"name": "r²SCAN", "program": "dft", "known_error": "In our tests on 74 crystals, 83 quadrupole couplings of various elements lay typically 10% from the measured ones, and within 25% four times in five, though small ones can be far off."}, "notes": ["The gradients are for atoms at rest. Vzz is the tensor's principal value of largest size. A coupling is the size of eQVzz/h, for the isotope's tabulated quadrupole moment Q (Stone, IAEA, INDC(NDS)-0833, 2021). A site's number counts its element's sites in the structure's order."], "caution": "Some of these results are doubtful; see the notes after them.", "structure": {"cell": {"a": 8.844, "b": 10.026, "c": 15.101}, "sites": [["Ba", "8f", 0.25, 0.25, 0.25], ["Ba", "8h", 0, 0.2426, 0], ["Ga", "8i", 0, 0, 0.3346], ["Ge", "8i", 0, 0, 0.1682], ["Ge", "16n", 0.2442, 0, 0.4158]], "relaxed_in": "r²SCAN", "starting_structure": "a calculated one from the Alexandria database"}, "values": {"sites": {"Ba1": {"Vzz_1e21_V_per_m2": 1.09, "asymmetry": 0.0, "isotope": "137Ba", "quadrupole_coupling_size_MHz": 6.2, "highest_NQR_line_MHz": 3.1}, "Ba2": {"Vzz_1e21_V_per_m2": -0.97, "asymmetry": 0.48, "isotope": "137Ba", "quadrupole_coupling_size_MHz": 5.55, "highest_NQR_line_MHz": 2.88}, "Ga": {"Vzz_1e21_V_per_m2": -0.68, "asymmetry": 0.61, "Vzz_axis": "along b", "isotope": "69Ga", "quadrupole_coupling_size_MHz": 2.83, "highest_NQR_line_MHz": 1.5}, "Ge1": {"Vzz_1e21_V_per_m2": -11.3, "asymmetry": 0.47, "isotope": "73Ge", "quadrupole_coupling_size_MHz": 53.7, "highest_NQR_line_MHz": 8.79}, "Ge2": {"Vzz_1e21_V_per_m2": -10.4, "asymmetry": 0.34, "isotope": "73Ge", "quadrupole_coupling_size_MHz": 49.1, "highest_NQR_line_MHz": 8.11}}}, "ground_state": {"method": "r²SCAN", "program": "dft", "energy_above_hull_meV_per_atom": 62, "magnetic_order": "none"}, "notes_on_the_results": {"notes": ["At Ga, a coarser mesh of k-points changes the gradient by 18%.", "By Löwdin's projections, Ga's p orbital along the axis of Vzz holds 0.80 electrons, and the two across it 0.68 each on average. These counts move charge from anions to cations, so they compare only between sites with like neighbours, and to about 0.03 electron. In our tests an imbalance of under 0.2 electron followed the gradient poorly.", "At Ba1, Ba2, Ge1 and Ge2, a coarser mesh of k-points may change the gradient by up to a quarter, or by 0.04 × 10²¹ V/m² where it is small."]}, "run_times": {"this_property": ["r²SCAN single point with electric field gradients, 2 runs (12 atoms): 11 s (288 k-points) and 12 s (600 k-points) on 16 vCPUs (AMD EPYC).", "r²SCAN single point (12 atoms, 288 k-points): 13 s on 16 vCPUs (AMD EPYC).", "Together these used 9.6 vCPU-minutes."]}}